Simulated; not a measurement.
{"formula": "MgTi2Pd3", "space_group": "P4/mmm", "property": "orbital make-up of the electronic states", "method": {"name": "r²SCAN, with Löwdin's projections of the states", "program": "our DFT code", "known_error": "In our tests on 61 crystals, our DFT code and VASP agreed within 0.05 eV on a centre and 1 point on a share nine times in ten, but another choice of orbitals often changes a share by 10 to 60% of itself, and typically moves a centre by 0.1 eV, or by 0.3 for an early metal's d and 0.7 for a metal's p."}, "notes": ["Our DFT code projects the states on free atoms' orbitals, made orthogonal by Löwdin's method, and our own script averages over energy, so counts and shares are approximate.", "A shell's centre is the mean energy of the middle 80% of its filled states, over all its element's atoms, and its marks are the means around their 10% and 90% points. Its count includes its share of the bonds, so a formally empty shell has one too.", "Energies are from the Fermi level, and states are counted down to −12 eV, or −17 for Ti 3d. A shell may have gaps between its marks, so its centre is a mean and needn't be a level. Weight in a distant band can pull a mark far out, and the centre too.", "Densities of states are of both spins, and are converged to about 5%, except beside narrow peaks and in dips. Those at the Fermi level are averaged over about 0.1 eV, so beside a steep edge they take in its tail.", "The rest of the states lies in shells that aren't named, such as most elements' outer s, or in no orbital, as between the atoms. Most metals' empty p shells aren't projected on, so their neighbours' counts and shares take in part of that weight.", "The remaining notes are on the crystal's structure and ground state.", "r²SCAN can give a metal moments that are too large, or that the real one lacks, and can choose the wrong order."], "caution": "The crystal's structure or ground state is in some doubt; see the notes after the results.", "structure": {"cell": {"a": 2.896, "c": 11.119}, "sites": [["Mg", "1a", 0, 0, 0], ["Ti", "2g", 0, 0, 0.3311], ["Pd", "1d", 0.5, 0.5, 0.5], ["Pd", "2h", 0.5, 0.5, 0.1672]], "relaxed_in": "r²SCAN", "starting_structure": "a calculated one from the Alexandria database"}, "values": {"filled_shells": {"Ti 3d": {"electrons_per_atom": 2.8, "centre_eV": -1.84, "lower_mark_eV": -4.6, "upper_mark_eV": -0.2}, "Pd 4d": {"electrons_per_atom": 9.3, "centre_eV": -3.7, "lower_mark_eV": -4.9, "upper_mark_eV": -2.3}}, "states_at_the_fermi_level_per_eV_per_atom": 0.71, "mean_states_per_eV_per_atom_in_ranges_from_the_fermi_level": {"−1.5 to 0 eV": 0.63, "−0.3 to 0 eV": 0.71, "0 to 0.3 eV": 0.65, "0 to 1.5 eV": 0.85}, "shares_at_the_fermi_level_percent": {"Ti 3d": 66, "Pd 4d": 19, "the rest": 15}, "states_at_the_fermi_level_per_eV_per_atom_of_its_element": {"Ti 3d": 1.4, "Pd 4d": 0.28}}, "ground_state": {"method": "r²SCAN", "program": "our DFT code", "energy_above_hull_meV_per_atom": 12, "magnetic_order": "antiferromagnetic", "kind_of_order_is_decided_in_this_method": false}, "notes_on_the_results": {"notes": ["Within 1.5 eV of the Fermi level the density of states, per eV and atom and averaged over about 0.1 eV, is highest (1.08) at +0.80 eV. Within 1.5 eV of the Fermi level it is lowest (0.37) at the lower end of that range.", "The remaining notes are on the crystal's structure and ground state.", "The magnetic order is undecided, since the lowest states are too close to rank with confidence."]}, "run_times": {"this_property": ["Our DFT code, r²SCAN single point with density of states (12 atoms, 432 k-points, 1,587-point k-mesh for the density of states, spin-polarised): 34 s on 16 vCPUs (Intel Xeon)."]}}